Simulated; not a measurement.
{"formula": "Ti2CrRu", "space_group": "P4/mmm", "property": "optical response and colour of a metal", "method": {"name": "r²SCAN", "program": "dft", "known_error": "In our tests on 21 metals, its reflectance near 633 nm missed the measured one by 4 percentage points in the median, but by 19 to 28 in copper, TiN and AuAl₂, and in an earlier test by 38 in VN."}, "notes": ["The spectrum is that of independent particles, without local fields or spin–orbit coupling. The free electrons' damping isn't calculated, but taken as 0.1 eV. The transitions between bands are smeared by 0.1 eV, and their lifetimes, which would smooth peaks and dips, are left out.", "A reflectance is a flat surface's at normal incidence, and the colour is that of its mirror reflection in daylight. They and ε are means over polarisations. The film is free-standing and has that mean ε, and the sunlight is AM1.5G. The sphere is far smaller than the wavelength, and a value for a range is a mean over photon energy. The dip is the lowest clear local minimum from 390 to 750 nm, and its place is only rough.", "These are the figures of the magnetic order that is given, and can change much with that order. The plasma energy and colour can be far off if the moments are false.", "The lowest plasmon is taken as the first energy at which ε₁ rises through zero with an ε₂ under 2, or under 5 if that zero is sharp. The strongest peak of energy loss can lie far higher. Over 8 eV ε₁ often grazes zero, so the plasmon can be many eV wide, and another zero could have counted. Its energy hasn't been tested against measurement.", "The remaining notes are on the crystal's structure and ground state.", "r²SCAN puts the magnetic metals Cr, Fe and Co too low in energy beside many of their compounds, so one that has been made can seem unstable, most of all where that element is among its competing phases.", "r²SCAN can give a metal moments that are too large, or that the real one lacks, and can choose the wrong order."], "values": {"unscreened_plasma_energy_of_free_electrons_eV": 4.95, "least_unscreened_plasma_energy_over_polarisations_eV": 4.77, "polarisation_of_plasmon_and_onset": "none, as they are those of the mean ε", "lowest_plasmon_eV": 10.15, "interband_onset_eV": null, "reflectance_percent": {"450 nm": 55, "550 nm": 54, "633 nm": 56, "650 nm": 56}, "permittivity_at_633_nm": {"ε1": 12, "ε2": 30}, "dip_in_reflectance": {"wavelength_nm": 510, "reflectance_percent": 53}, "interband_ε2": {"0.5 eV": 26, "0.75 eV": 16, "1 eV": 12, "1.25 eV": 18, "1.5 eV": 25, "2 eV": 30, "3 eV": 27, "5 eV": 13}, "colour_CIELAB": {"L*": 79, "a*": 3, "b*": -1, "C*": 3}, "sunlight_absorbed_by_an_opaque_piece_percent": 44, "daylight_through_a_10_nm_film_percent": 16, "width_of_hyperbolic_range_eV": 0.0, "absorption_of_a_small_sphere_in_water_um2_per_um3": {"400 to 700 nm": 8.3, "700 to 1350 nm": 4.2}, "mean_interband_ε2_from_800_to_2500_nm": 18}, "structure": {"cell": {"a": 4.35, "c": 3.068}, "sites": [["Ti", "2e", 0, 0.5, 0.5], ["Cr", "1a", 0, 0, 0], ["Ru", "1c", 0.5, 0.5, 0]], "relaxed_in": "r²SCAN", "starting_structure": "a calculated one from the Alexandria database"}, "ground_state": {"method": "r²SCAN", "program": "dft", "energy_above_hull_meV_per_atom": 50, "magnetic_order": "ferromagnetic"}, "notes_on_the_results": {"notes": ["The free electrons' plasma energy is 4.95 eV (4.8 across c and 5.3 along c). The mean ε₁ first rises through zero at 0.95 eV, but with an ε₂ of 15 that is too damped to count as a plasmon. The lowest zero that is sharp, or has little loss, is the plasmon at 10.15 eV.", "Up to 8 eV, the mean ε₂ of the transitions between bands has a local peak of 30 at 2.0 eV. It is already over 1 at 0.3 eV, the lowest energy that is looked at, so no onset is given. A clear window, in which it stays under 1 just above the plasmon, is looked for only where the plasmon lies under 5 eV.", "Between 0.5 and 5 eV, a small sphere of it in water absorbs with its most prominent peak at 0.94 eV, where its cross-section for each volume is 6.4 μm² per μm³ and ε is 0.50 + 15i for the polarisation that absorbs most. By 5 eV that cross-section has risen further, to 35. The sphere's plasmon needs ε₁ near −3.5 and a small ε₂.", "From 3.09 eV to 3.58 eV, ε₁ is negative for one polarisation and positive for another. But to count as hyperbolic it has to be larger in size than ε₂ in both, and no such range is 0.05 eV wide. Within that stretch it comes nearest at 3.32 eV, where ε is 1.2 + 23i across c and −2.1 + 23i along c."]}, "run_times": {"this_property": ["r²SCAN single point with independent-particle optics (4 atoms, 4,096 k-points, 69 bands, k·p interpolation between the k-points, spin-polarised): 2.8 min on 4 vCPUs (Intel Xeon)."]}}